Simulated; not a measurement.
{"formula": "V2CrIrN", "space_group": "P4/mmm", "property": "Bader charges", "method": {"name": "r²SCAN, with Bader's analysis of the density", "program": "our DFT code", "known_error": "In our tests on over 100 crystals, our DFT code's and VASP's mean charges of an element differed by 0.01 e in the median, and by about 0.3 e at most, in perchlorates, where our DFT code's match a calculation with all the electrons."}, "notes": ["A Bader charge is not an oxidation state: in a salt it's usually smaller, and in an alloy it also counts how the atoms share the space.", "Our own script averages the atoms' charges, and gives any maximum of the density on a bond between two like atoms of a non-metal or metalloid to those atoms.", "Electrons between the atoms, as in an electride, count as an atom's unless the density has a maximum there.", "The values leave out spin–orbit coupling.", "The remaining notes are on the crystal's structure and ground state.", "r²SCAN can give a metal moments that are too large, or that the real one lacks, and can choose the wrong order.", "r²SCAN puts the magnetic metals Cr, Fe and Co too low in energy beside many of their compounds, so this crystal's energy above the hull may be too high."], "caution": "The crystal's structure or ground state is in some doubt; see the notes after the results.", "structure": {"cell": {"a": 3.903, "c": 3.861}, "sites": [["V", "2e", 0, 0.5, 0.5], ["Cr", "1a", 0, 0, 0], ["Ir", "1c", 0.5, 0.5, 0], ["N", "1b", 0, 0, 0.5]], "relaxed_in": "r²SCAN", "starting_structure": "a calculated one from the Alexandria database"}, "values": {"mean_charges_e": {"V": 1.29, "Cr": 0.98, "Ir": -1.81, "N": -1.76}, "mean_basin_volumes_Å3": {"V": 9.0, "Cr": 9.6, "Ir": 22.3, "N": 8.8}}, "ground_state": {"method": "r²SCAN", "program": "our DFT code", "energy_above_hull_meV_per_atom": 102, "magnetic_order": "ferrimagnetic", "kind_of_order_is_decided_in_this_method": false}, "notes_on_the_results": {"notes": ["The remaining notes are on the crystal's structure and ground state.", "The magnetic order is undecided, since the lowest states are too close to rank with confidence.", "In its magnetic order, a distortion shifts atoms by up to 0.09 Å, which is averaged out in the structure that is given."]}, "run_times": {"this_property": ["Our DFT code, r²SCAN single point with Bader charges (20 atoms, 512 k-points, spin-polarised): 3.4 min on 16 vCPUs (Intel Xeon)."]}}